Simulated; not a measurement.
{"property": "capture of carriers at a defect's level", "host": "β-Si₃N₄", "formula": "Si3N4", "space_group": "P6_3/m", "defect": "a vacancy of Si next to an interstitial O", "symbol": "v_Si–O_i", "level": "(-1/-2)", "method": "Every value is calculated by DFT, and not measured, in our plane-wave PAW DFT code. Each is under its method's name: the screened hybrid HSE06; DD-r²SCAN, which is r²SCAN with a share of 1/ε∞ = 0.248 of unscreened exact exchange; the middle-range hybrid HISS; or plain r²SCAN, whose gap is too narrow. The cell has 168 sites, on r²SCAN's lattice, with one mean-value k-point and smooth cutoffs centred on 510 eV (HSE06 and HISS) and 540 eV (DD-r²SCAN and r²SCAN). Each charge's start came from a search of many sites, shapes and spins in r²SCAN and HSE06, on an earlier build. HSE06 relaxed those starts. To find two states that a downhill path joins, one charge's structure is then given the other charge and relaxed. Each method relaxed both states at those spins, and followed each along the line through the minima, with closed shells kept unpolarised. Lower electronic states were searched for at both minima's structures, and not at the other points. The points take a looser SCF tolerance than the default, which moved a test's energy by under 0.2 meV. Where the carrier leaves its orbital on the defect, the difference of the two curves is extended as a straight line. Levels have Kumagai and Oba's correction (Phys. Rev. B 89, 195205), and count from that method's own band edges. The ions beyond the cell are added, as a second vibration that a point charge displaces, to the relaxation energies, Huang–Rhys factors, light, barriers and cross-sections. Cross-sections follow Alkauskas, Yan and Van de Walle (Phys. Rev. B 90, 075202), on each method's anharmonic curves. All take HSE06's electron–phonon coupling with the bands within 26 meV of the edge, uncorrected for the cell's charge, and a point charge's Sommerfeld factor at HSE06's harmonic mean mass. That analysis is by our own code. There is no spin–orbit coupling, dispersion term, vibrational entropy or narrowing of the gap by vibrations.", "lab_check": {"result": "This kind missed most of the marks that were set before it was compared with measurements. Only its levels passed. The figures are HSE06's, mostly for Si, Ge and GaN, and no gate oxide or silicon nitride was checked.", "levels": "Passed in HSE06 and DD-r²SCAN, and missed in the other two. 55 of 57 were found, and missed by 0.13 eV on average (10% of the gap), and by up to 0.67. DD-r²SCAN's missed by 0.13, HISS's by 0.18 and r²SCAN's by 0.28. Differences within a host missed by 0.14 eV, which is 90% of their mean size, though those over 0.2 eV had the right sign in 93% of pairs. The only three in oxides (Ga₂O₃ and ZnO) were all about 0.4 eV too shallow (34 to 71% of their depth). HSE06's gaps of GaN and AlN are 8% too narrow, and the other hybrids' 5 to 16% too wide. Oxides' gaps may be further off.", "relaxation_energies": "Missed. 20 were too large by 0.17 eV on average (53% of the measured mean), as an offset and not a factor, and the other hybrids' were larger still. In GaN about 0.07 eV of that comes from how the measured ones are defined. Changes within a host were good to 28%, and those over 0.1 eV had the right sign in 96% of pairs. Ten phonon energies were 37% too low, largely as they leave out the ions beyond the cell.", "light": "Missed. All 16 energies were too low, by 0.45 eV on average (17%; DD-r²SCAN's missed by 12% and HISS's by 11%) and by up to 1.3 in ZnO, though changes over 0.2 eV within a host all had the right sign. Ten widths in GaN were within 11% on average, but their order was unreliable.", "cross_sections": "Missed badly. 30 of 44 got a value. The 16 that release under three times their relaxation energy were off by a median factor of 10, and by up to 10⁵. The other 14 were off by a median factor of about 6,000, and by up to 10¹⁰ or more, nearly all too low, as were all 7 at attractive centres.", "barriers": "Missed. The cross-sections' own had a value for only 11, which missed by 0.02 eV on average, or as much as their size. Of the 16 classical barriers on the curves, 8 were under 0.1 eV, and the rest were 0.12 to 2.3 eV. So a high barrier or a small cross-section here doesn't show that the real capture is slow."}, "known_error": "A random sample, of 69 levels of 25 defects, was repeated in HSE06 in a cell about twice as large, at one k-point. In gaps over 2 eV the levels moved by 0.3% of the gap on average, the relaxation energies by 1.5% of their mean and the barriers by 5% of theirs. In narrower gaps those were 1.3%, 7% and 27%, the last mostly in a few cases. Cross-sections typically moved under twofold, but at worst by over 10⁵ (in Ge). By the later, fuller set of those repeats, about one in nine distances between the minima, and one in seven Huang–Rhys factors, moved by 10% or more. Searching 26 crossings in all coordinates changed their barriers by about 20% of their mean, and lowered 5 by over 0.1 eV. In a small cell, VASP's HSE06 repeated 172 sums of the two relaxation energies to 0.3% of their mean in the wider gaps, and to 0.5% in the narrower. In one more it ended in another electronic state, and was 55% higher. A barrier that rests on an extended curve is rough. Searching 61 defects again, with three times the random moves, found a lower state at 7 of their 183 stable charges (4%).", "definitions": "Q is the mass-weighted distance along the straight line from the higher charge's minimum (x = 0) to the lower's (x = 1). A charge's relaxation energy is its energy at the other's structure above its own minimum. Its phonon energy is from the cell's curvature along Q about that minimum, and its Huang–Rhys factor counts the phonons in its relaxation. A barrier on the curves is the least classical energy at which the two states meet, with the carrier at its band's edge. Tunnelling or a crossing off the line can make a real activation energy far lower, and a repulsive centre's field adds to it. Marcus's is (released − λ)²/4λ, for the mean relaxation energy λ, where the two are within twofold. A capture is inverted if it releases more than the final charge's relaxation energy. Light's energies are vertical ones, between the level and that band's edge. They're given where they lie in the gap and both charges keep the carrier on the defect, and don't show that it glows. A width is at half height, for a Gaussian. It takes one vibration along the line for all those in the cell, and so is narrower than they would give wherever soft and stiff ones both take part. A cross-section is for direct capture by many phonons alone, into one final structure, and is the coefficient over √(3kT/m), with the density-of-states mass. It leaves out capture through excited or hydrogen-like states, other vibrations, Auger capture and light, so a real one can be far larger. The carrier is taken to be in its band, though many oxides trap holes by themselves. A host's atom between the sites, with an empty site beside it, has sometimes just swung aside by about 1 Å, with its bonds whole. A small v is a vacancy.", "notes_with_values_in_HSE06_unless_they_name_another_method": ["Some of these results are doubtful; see the notes after them."], "band_gap_eV": {"HSE06": 5.77, "DD-r²SCAN": 6.95, "HISS": 6.62, "r²SCAN": 4.99}, "level_above_valence_band_eV": {"HSE06": 2.56, "DD-r²SCAN": 3.13, "HISS": 3.08, "r²SCAN": 1.88}, "distance_between_the_minima_u½Å": {"HSE06": 2.6, "DD-r²SCAN": 2.71, "HISS": 2.68, "r²SCAN": 2.55}, "longest_move_of_an_atom_Å": {"HSE06": 0.33, "DD-r²SCAN": 0.36, "HISS": 0.35, "r²SCAN": 0.33}, "part_of_each_relaxation_energy_from_ions_beyond_the_cell_eV": 0.21, "states": [{"charge": -1, "net_spin_μB": 1, "structure_in_HSE06": "One N lies between the sites, with 1 N at 1.49 Å and 2 Si at 1.72 to 1.77 Å. One O lies between the sites, with 1 N at 1.31 Å. A 4-fold site of Si is empty, 2.76 Å from the N and 2.08 Å from the O. A 3-fold site of N is empty, 1.06 Å from the N and 3.63 Å from the O. The two empty sites are 1.73 Å apart. Those two atoms are 4.59 Å apart. Of the host's other atoms, these have drawn together: Si–N from 3.11 to 1.76 Å. Of the host's other atoms, these have drawn apart: Si–N from 1.73 to 2.58 Å.", "relaxation_energy_eV": {"HSE06": 1.51, "DD-r²SCAN": 1.69, "HISS": 1.8, "r²SCAN": 1.14}, "phonon_energy_meV": {"HSE06": 44, "DD-r²SCAN": 45, "HISS": 46, "r²SCAN": 43}, "Huang_Rhys_factor": {"HSE06": 31.0, "DD-r²SCAN": 34.0, "HISS": 36.0, "r²SCAN": 23.0}}, {"charge": -2, "net_spin_μB": 0, "structure_in_HSE06": "One N lies between the sites, with 1 N at 1.49 Å and 2 Si at 1.72 to 1.76 Å. A 4-fold site of Si is empty, 2.77 Å from the N and 2.25 Å from the O. A 3-fold site of N is empty, 1.07 Å from the N and 3.76 Å from the O. The two empty sites are 1.73 Å apart. Those two atoms are 4.70 Å apart. Of the host's other atoms, these have drawn together: Si–N from 3.11 to 1.73 Å. Of the host's other atoms, these have drawn apart: Si–N from 1.73 to 2.58 Å.", "relaxation_energy_eV": {"HSE06": 1.66, "DD-r²SCAN": 1.73, "HISS": 1.76, "r²SCAN": 1.57}, "phonon_energy_meV": {"HSE06": 54, "DD-r²SCAN": 55, "HISS": 56, "r²SCAN": 52}, "Huang_Rhys_factor": {"HSE06": 29.0, "DD-r²SCAN": 29.0, "HISS": 29.0, "r²SCAN": 28.0}}], "electron_capture": {"reaction": "v_Si–O_i(-1) + e⁻ → v_Si–O_i(-2)", "centre": "repulsive", "energy_released_eV": {"HSE06": 3.21, "DD-r²SCAN": 3.82, "HISS": 3.54, "r²SCAN": 3.11}, "Marcus's_barrier_eV": {"HSE06": 0.41, "DD-r²SCAN": 0.65, "HISS": 0.44, "r²SCAN": 0.57}, "emitted_light_eV": {"HSE06": 1.54, "DD-r²SCAN": 2.09, "HISS": 1.78, "r²SCAN": 1.54}, "its_width_at_0_K_eV": {"HSE06": 0.63, "DD-r²SCAN": 0.62, "HISS": 0.63, "r²SCAN": 0.61}, "absorbed_light_that_frees_the_carrier_eV": {"HSE06": 4.72, "DD-r²SCAN": 5.51, "HISS": 5.34, "r²SCAN": 4.25}, "doubts_on_the_cross_section": "With the coupling at v_Si–O_i(-2) instead, HSE06 gives 7.5e-22 cm², though that coupling may be another orbital's.", "direct_multiphonon_cross_section_at_300_K_cm²": {"HSE06": 6.6e-23, "DD-r²SCAN": "under 1e-24", "HISS": 3.7e-24, "r²SCAN": 3.8e-23}, "in_HSE06": {"coupling_eV_per_u½Å": 0.046, "coupling_taken_at": "v_Si–O_i(-1)", "Sommerfeld_factor_at_300_K": 0.0019, "coefficient_at_300_K_cm³_per_s": 9.1e-16, "cross_section_cm²": {"150 K": 3e-24, "450 K": 5.9e-22}, "its_activation_energy_near_300_K_eV": 0.13}}, "hole_capture": {"reaction": "v_Si–O_i(-2) + h⁺ → v_Si–O_i(-1)", "centre": "attractive", "energy_released_eV": {"HSE06": 2.56, "DD-r²SCAN": 3.13, "HISS": 3.08, "r²SCAN": 1.88}, "barrier_rests_on_an_extended_curve_in": "HSE06, DD-r²SCAN, HISS and r²SCAN", "barrier_on_the_curves_eV": {"HSE06": "0.2 to 0.5, by where the extension begins", "DD-r²SCAN": "0.5 to 1.0, by where the extension begins"}, "Marcus's_barrier_eV": {"HSE06": 0.15, "DD-r²SCAN": 0.3, "HISS": 0.24, "r²SCAN": 0.05}, "emitted_light_eV": {"HSE06": 1.05, "DD-r²SCAN": 1.44, "HISS": 1.28, "r²SCAN": 0.74}, "its_width_at_0_K_eV": {"HISS": 0.65}, "absorbed_light_that_frees_the_carrier_eV": {"HSE06": 4.22, "DD-r²SCAN": 4.86, "HISS": 4.84, "r²SCAN": 3.45}, "doubts_on_the_cross_section": "An attractive centre often captures much faster through its hydrogen-like states.", "direct_multiphonon_cross_section_at_300_K_cm²": {"HISS": 6.8e-17, "r²SCAN": 7.8e-15}, "in_HSE06": {"coupling_eV_per_u½Å": 0.013, "coupling_taken_at": "v_Si–O_i(-1)", "Sommerfeld_factor_at_300_K": 41.0}}, "agreement_between_methods": {"the_level_lies": {"in the gap's lower half": "HSE06, DD-r²SCAN, HISS and r²SCAN"}, "the_lower_barrier_on_the_curves_is": {"the hole's": "HISS and r²SCAN"}, "the_electron's_capture_is": {"inverted": "HSE06, DD-r²SCAN, HISS and r²SCAN"}, "the_hole's_capture_is": {"inverted": "HSE06, DD-r²SCAN, HISS and r²SCAN"}, "range_of_λ_among_the_hybrids_as_percent_of_its_mean": 11}, "atoms_in_HSE06": {"orbital_that_takes_the_carrier": "By Löwdin's projections at x = 0.5 and one k-point, which can make like atoms differ, it has 50% on O1 (mostly p) and 36% on N2 (mostly p), and 1% on the half of the atoms that is furthest from the defect.", "bonds_and_near_distances_that_change_most_Å_from_-1_to_-2": ["Si3–O1 2.352 → 1.826", "Si3–N7 1.768 → 1.991", "N2–O1 1.305 → 1.466", "N1–N2 4.099 → 3.976", "N2–N5 3.063 → 2.962", "N2–Si5 1.775 → 1.722", "N2–Si4 1.785 → 1.739", "Si4–N6 1.715 → 1.751", "N1–N5 3.191 → 3.160"], "columns": "atom | place at x = 0, in Å from the defect's middle | move to x = 1, in Å | moments at x = 0 and 1, in μB | Bader charges likewise", "nearest_atoms": ["N1 | 1.55 -1.34 -0.28 | 0.01 0.00 -0.01 | 0.00 0.00 | -1.55 -1.55", "O1 | -2.02 1.29 0.86 | -0.18 -0.15 0.16 | 0.51 0.00 | -0.53 -0.95", "N2 | -0.83 1.57 1.32 | 0.05 -0.13 -0.05 | 0.35 0.00 | -1.11 -1.48", "N3 | 2.35 -2.61 -0.28 | 0.01 0.00 0.00 | 0.00 0.00 | -1.61 -1.62", "Si1 | -0.10 -1.82 -0.30 | 0.01 0.00 0.00 | 0.00 0.00 | 3.17 3.17", "Si2 | 2.62 0.06 -0.29 | 0.00 0.00 0.00 | 0.00 0.00 | 3.17 3.17", "N4 | -0.41 1.56 -1.82 | 0.03 0.00 -0.03 | 0.00 0.00 | -2.31 -2.31", "N5 | -1.60 -0.90 -0.31 | 0.04 0.00 -0.04 | 0.01 0.00 | -2.34 -2.35", "Si3 | -2.59 -0.97 1.16 | 0.08 0.32 -0.02 | 0.00 0.00 | 3.18 3.19", "Si4 | -0.69 3.35 1.16 | -0.04 -0.16 0.00 | 0.02 0.00 | 3.17 3.18", "Si5 | -0.47 0.51 2.70 | 0.03 0.02 0.00 | 0.03 0.00 | 3.17 3.17", "N6 | 0.94 3.88 1.17 | -0.04 -0.05 0.00 | 0.00 0.00 | -2.39 -2.38", "N7 | -2.93 -2.70 1.22 | 0.02 0.10 -0.01 | 0.00 0.00 | -2.39 -2.34"]}, "curves_in_HSE06": {"columns": "x | Q in u½Å | the cell's energy in eV above its own minimum, of v_Si–O_i(-1) | of v_Si–O_i(-2). Brackets mark a point that the curve leaves out, as one charge's electrons are changing their state there or before it, and a dash one that wasn't obtained.", "points": ["-1.19 | -3.08 | 2.623 | 6.005", "-0.89 | -2.32 | 1.419 | 4.515", "-0.60 | -1.57 | 0.618 | 3.316", "-0.31 | -0.80 | 0.154 | 2.314", "0.00 | 0.00 | 0.000 | 1.457", "0.25 | 0.65 | 0.093 | 0.891", "0.50 | 1.30 | 0.363 | 0.439", "0.75 | 1.95 | 0.794 | 0.124", "1.00 | 2.60 | (1.307) | 0.000", "1.27 | 3.31 | (1.727) | 0.209", "1.45 | 3.77 | – | 0.645", "1.63 | 4.23 | – | 1.454", "1.79 | 4.66 | – | 2.664"]}, "host_crystal": {"primitive_cell_Å": ["0.0000 0.0000 -2.9061", "3.8027 -6.5865 0.0000", "-7.6055 0.0000 0.0000"], "supercell_matrix": [[0, 2, 1], [0, 1, -1], [-4, -1, 0]], "nearest_image_Å": 13.2, "means_over_directions_in_r²SCAN": {"optical_permittivity": 4.02, "static_permittivity": 7.75, "mean_longitudinal_optical_phonon_meV": 130}, "masses_of_one_band_and_valley_in_HSE06": {"electron": {"density_of_states": 0.71, "harmonic_mean": 0.47}, "hole": {"density_of_states": 1.0, "harmonic_mean": 0.96}}}, "notes_on_the_results": {"notes_with_values_in_HSE06_unless_they_name_another_method": ["The search for starts, in HSE06 or r²SCAN, met a state well under its own lowest v_Si–O_i(-1), at this charge or another, in which the host had rearranged further or another defect had formed. That state wasn't taken as a start.", "This v_Si–O_i(-2) lies 0.17 eV above the lowest that was found at that charge, and so is metastable. The level between the two charges' lowest states is at 2.39 eV from the valence band's edge.", "The search for starts, in HSE06 or r²SCAN, met a state well under its own lowest v_Si–O_i(-2), at this charge or another, in which the host had rearranged further or another defect had formed. That state wasn't taken as a start.", "In HSE06 and DD-r²SCAN the range of the hole's barrier includes an extension from a point at which two orbitals seem to mix, which tends to be too high.", "In HSE06, DD-r²SCAN and r²SCAN the carrier changes its orbital on the defect between the minima. The curves keep to one orbital, so barriers beyond that change are less sure."]}, "run_times": ["HSE06 relaxation and search for lower electronic states in our DFT code, 4 runs (168 atoms): 17 to 29 s each on one H100.", "HSE06 in our DFT code: both charges' relaxations, the points of both curves, and the searches for lower electronic states (168 atoms): 122 s on one H100.", "HSE06 relaxation of the perfect supercell, and band edges in the primitive cell, in our DFT code (168 atoms): 12 s on one H200.", "HSE06 electron–phonon couplings with the band edges in our DFT code (168 atoms): 106 s on one H100.", "DD-r²SCAN in our DFT code: both charges' relaxations, the points of both curves, and the searches for lower electronic states (168 atoms): 170 s on one H100.", "DD-r²SCAN relaxation of the perfect supercell, and band edges in the primitive cell, in our DFT code (168 atoms): 16 s on one H200.", "HISS in our DFT code: both charges' relaxations, the points of both curves, and the searches for lower electronic states (168 atoms): 164 s on one H100.", "HISS relaxation of the perfect supercell, and band edges in the primitive cell, in our DFT code (168 atoms): 27 s on one H200.", "r²SCAN in our DFT code: both charges' relaxations, the points of both curves, and the searches for lower electronic states (168 atoms): 507 s on 32 vCPUs (AMD EPYC 9755).", "r²SCAN relaxation of the perfect supercell, and band edges in the primitive cell, in our DFT code (168 atoms): 9 s on 32 vCPUs (AMD EPYC)."]}